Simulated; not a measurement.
{"formula": "Ba2AlSbTe5", "space_group": "Pnma", "property": "Mössbauer parameters", "of": {"nucleus": "121Sb"}, "method": {"name": "r²SCAN+rVV10", "program": "dft", "known_error": "In our tests its isomer shifts missed 16 measured ones by 0.5 mm/s on average, and its quadrupole couplings missed 83 measured ones of various elements, three of them Sb's, by 10% in the median."}, "notes": ["The parameters are for atoms at rest. Velocities are for the γ ray of 37.13 keV. The coupling is eQVzz, for the ground level's tabulated quadrupole moment Q of −543 mb (Stone, IAEA, INDC(NDS)-0833, 2021).", "The isomer shift is against InSb, from the density at the nucleus by a straight line that is fitted to the measured shifts of 16 sites. In our tests that line put InSb itself at +0.47 mm/s, and not at zero. How well it ranks similar crystals hasn't been tested.", "Spin–orbit coupling is left out, which can move the gradients at and beside Sb and Te. In our tests it moved some heavy elements' by next to nothing, and Bi's in Bi₂Se₃ by over half.", "The remaining notes are on the crystal's structure and ground state.", "The gap in r²SCAN+rVV10 is typically 20 to 30% too narrow, by our tests.", "With spin–orbit coupling a gap in r²SCAN+rVV10 is usually too narrow, so it needn't be nearer the real one than the gap without."], "caution": "The crystal's structure or ground state is in some doubt; see the notes after the results.", "values": {"sites": {"Sb": {"isomer_shift_mm_per_s": -4.83, "quadrupole_coupling_mm_per_s": 6.51, "Vzz_1e21_V_per_m2": -14.8, "asymmetry": 0.42, "Vzz_axis": "at 34° to its shortest bond (to Te)"}}}, "structure": {"cell": {"a": 13.664, "b": 9.647, "c": 9.878}, "sites": [["Ba", "8d", 0.1744, 0.0079, 0.1225], ["Al", "4c", 0.3991, 0.25, 0.3331], ["Sb", "4c", 0.4672, 0.25, 0.9836], ["Te", "4c", 0.0071, 0.25, 0.9544], ["Te", "4c", 0.2148, 0.25, 0.3927], ["Te", "4c", 0.2771, 0.25, 0.8788], ["Te", "8d", 0.0608, 0.5337, 0.6794]], "relaxed_in": "r²SCAN+rVV10", "starting_structure": "a guess, made by putting other elements into another crystal's structure, and relaxing or resizing it with learned potentials"}, "ground_state": {"method": "r²SCAN+rVV10", "program": "dft", "energy_above_hull_meV_per_atom": 0, "magnetic_order": "none"}, "notes_on_the_results": {"notes": ["By Löwdin's projections, Sb's valence shell holds 1.86 s and 2.75 p electrons, of which the p orbital along the axis of Vzz holds 1.01 electrons, and the two across it 0.87 each on average. These counts move charge from anions to cations, so they compare only between sites with like neighbours, and to about 0.03 electron. In our tests an imbalance of under 0.2 electron followed the gradient poorly. In a few test crystals an s electron was worth about −19 mm/s of shift, and a p electron +1.", "The remaining notes are on the crystal's structure and ground state.", "The ground state's band edges weren't searched for again with spin–orbit coupling, so its gap with that may be too wide."]}, "run_times": {"this_property": ["r²SCAN+rVV10 single point with electric field gradients (36 atoms, 36 k-points): 33 s on 16 vCPUs (AMD EPYC).", "r²SCAN+rVV10 single point (36 atoms, 36 k-points): 64 s on 16 vCPUs (AMD EPYC).", "Together these used 26 vCPU-minutes."]}}